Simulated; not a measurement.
{"formula": "Ta9O21(PO4)", "space_group": "I-4", "property": "electronic permittivity and Born charges", "method": {"name": "HSE06 perturbation theory, with the ions held, on the structure from r²SCAN", "program": "dft", "known_error": "In our tests of HSE06 on 19 crystals without moments, the electronic permittivity was typically 2% from the measured one, and at worst 35% too low."}, "notes": ["The indices and the reflectance, at normal incidence, hold well below the gap and above the vibrations, and the polarisability is by Clausius and Mossotti's relation. A single permittivity is a mean over directions, and the single index and the reflectance follow from the mean electronic permittivity. The principal indices are listed lowest first, and the birefringence is their spread.", "Tensors have x along a and y in the plane of a and b, and a Born tensor is that of the atom at its site's listed position, with a row for each direction of the field. An element's sites are numbered in the structure's order.", "The structure's stability wasn't tested in HSE06.", "The values leave out spin–orbit coupling.", "The remaining notes are on the crystal's structure and ground state.", "In a wide-gap oxide of Ti, V, Nb, Ta, Mo or W, the gap in r²SCAN is typically 0 to 15% below the measured edge of absorption, by our tests."], "values": {"electronic_permittivity": 4.16, "refractive_index": 2.04, "principal_refractive_indices": [2.012, 2.052, 2.052], "birefringence": 0.04, "reflectance_below_the_gap": 0.117, "electronic_polarisability_Å3_per_formula_unit": 57.2, "electronic_permittivity_tensor": [[4.21, 0, 0], [0, 4.21, 0], [0, 0, 4.05]], "born_charges_e": [{"site": "Ta1", "mean": 8.69, "tensor": [[8.19, 0.37, 0], [-0.37, 8.19, 0], [0, 0, 9.7]]}, {"site": "Ta2", "mean": 7.06, "tensor": [[8.03, -0.11, -0.08], [-0.44, 6.61, 0.01], [-0.15, -0.11, 6.53]]}, {"site": "Ta3", "mean": 6.88, "tensor": [[7.12, 0.44, -0.04], [0.53, 7.02, 0.13], [-0.07, -0.3, 6.49]]}, {"site": "P", "mean": 4.67, "tensor": [[5.33, -1.15, 0], [1.15, 5.33, 0], [0, 0, 3.35]]}, {"site": "O1", "mean": -3.41, "tensor": [[-1.39, -0.05, 0], [0.05, -1.39, 0], [0, 0, -7.44]]}, {"site": "O2", "mean": -2.71, "tensor": [[-5.26, 1.91, -0.07], [1.59, -1.89, 0.02], [-0.12, 0.06, -0.99]]}, {"site": "O3", "mean": -2.34, "tensor": [[-3.49, 1.51, -0.72], [0.98, -2.13, 0.44], [-0.53, 0.41, -1.41]]}, {"site": "O4", "mean": -2.79, "tensor": [[-2.3, -2.15, 0.03], [-1.88, -5.04, 0.05], [0.04, 0.05, -1.03]]}, {"site": "O5", "mean": -2.89, "tensor": [[-1.52, -0.49, -0.02], [-0.32, -2.22, -0.03], [0.01, 0, -4.93]]}, {"site": "O6", "mean": -2.85, "tensor": [[-2.21, 0.33, 0.14], [0.51, -1.47, -0.16], [0.15, -0.04, -4.88]]}, {"site": "O7", "mean": -2.84, "tensor": [[-2.02, -1.94, -0.04], [-1.92, -5.31, -0.04], [-0.02, 0.03, -1.18]]}]}, "structure": {"cell": {"a": 15.613, "c": 3.832}, "sites": [["Ta", "2a", 0, 0, 0], ["Ta", "8g", 0.1067, 0.2198, 0.9915], ["Ta", "8g", 0.1151, 0.6724, 0.0025], ["P", "2c", 0, 0.5, 0.25], ["O", "2b", 0, 0, 0.5], ["O", "8g", 0.0097, 0.7211, 0.9921], ["O", "8g", 0.0525, 0.4359, 0.468], ["O", "8g", 0.054, 0.1154, 0.9969], ["O", "8g", 0.1135, 0.2531, 0.4904], ["O", "8g", 0.1446, 0.6556, 0.5109], ["O", "8g", 0.1757, 0.78, 0.0175]], "relaxed_in": "r²SCAN", "starting_structure": "a calculated one from the Materials Project"}, "ground_state": {"method": "r²SCAN", "program": "dft", "energy_above_hull_meV_per_atom": 0, "magnetic_order": "none"}, "run_times": {"this_property": ["HSE06 single point (35 atoms, 5 k-points): 18 s on 16 vCPUs (AMD EPYC).", "HSE06 DFPT permittivity and Born charges with their ground state (35 atoms, 5 k-points, further k-points of its own for the field's response): 1.8 min on 16 vCPUs (AMD EPYC).", "Together these used 33 vCPU-minutes."]}}